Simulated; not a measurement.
{"formula": "C13H13N3O6", "space_group": "P-1", "property": "band gap", "method": {"name": "HSE06, without phonons or spin–orbit coupling, but for the values that name the coupling", "program": "dft", "known_error": ""}, "notes": ["Coordinates of k are in the reciprocal axes of the conventional cell."], "values": {"band_gap_eV": 3.88, "gap_type": "indirect", "valence_top_at": "zone-boundary point k = (0.5, 0, 0)", "conduction_bottom_at": "zone-boundary point k = (0, 0.5, −0.5)", "least_direct_gap_eV": 3.95, "least_direct_gap_at": "zone-boundary point k = (0.5, 0.5, −0.5)", "band_gap_with_spin_orbit_eV": 3.88}, "structure": {"cell": {"a": 8.414, "b": 8.625, "c": 10.284, "alpha": 113.36, "beta": 110.14, "gamma": 91.18}, "sites": [["C", "2i", 0.0068, 0.411, 0.1144], ["C", "2i", 0.0161, 0.7539, 0.57], ["C", "2i", 0.051, 0.4644, 0.7867], ["C", "2i", 0.0884, 0.7542, 0.9679], ["C", "2i", 0.1198, 0.1991, 0.5433], ["C", "2i", 0.2037, 0.4979, 0.7686], ["C", "2i", 0.2315, 0.7992, 0.9448], ["C", "2i", 0.269, 0.3482, 0.6737], ["C", "2i", 0.2883, 0.6702, 0.8488], ["C", "2i", 0.3654, 0.4011, 0.5929], ["C", "2i", 0.3857, 0.2798, 0.7843], ["C", "2i", 0.4222, 0.7842, 0.3623], ["C", "2i", 0.4797, 0.1479, 0.7064], ["H", "2i", 0.0257, 0.6633, 0.2771], ["H", "2i", 0.0396, 0.2896, 0.3664], ["H", "2i", 0.0616, 0.1434, 0.5989], ["H", "2i", 0.0799, 0.6542, 0.5152], ["H", "2i", 0.1145, 0.8676, 0.6534], ["H", "2i", 0.1237, 0.4407, 0.1004], ["H", "2i", 0.1775, 0.0986, 0.4803], ["H", "2i", 0.3005, 0.9304, 1.0037], ["H", "2i", 0.3059, 0.2232, 0.8241], ["H", "2i", 0.3888, 0.0324, 0.6141], ["H", "2i", 0.4302, 0.8946, 0.2153], ["H", "2i", 0.431, 0.6279, 0.4726], ["H", "2i", 0.4793, 0.3872, 0.8843], ["O", "2i", 0.0831, 0.158, 0.8932], ["O", "2i", 0.133, 0.0272, 0.1572], ["O", "2i", 0.2849, 0.8224, 0.3681], ["O", "2i", 0.3199, 0.5035, 0.5385], ["O", "2i", 0.4386, 0.3591, 0.1489], ["O", "2i", 0.4638, 0.8657, 0.8343], ["N", "2i", 0.042, 0.8843, 0.0853], ["N", "2i", 0.4493, 0.729, 0.8427], ["N", "2i", 0.5032, 0.3246, 0.5755]], "relaxed_in": "r²SCAN+rVV10", "starting_structure": "a measured one from the Crystallography Open Database"}, "ground_state": {"method": "r²SCAN+rVV10", "program": "dft", "energy_above_hull_meV_per_atom": 383, "band_gap_eV": 2.67, "magnetic_order": "none"}, "notes_on_the_results": {"notes": ["Spin–orbit coupling doesn't change the gap in r²SCAN on this structure, and so is taken not to change HSE06's.", "The remaining notes are on the crystal's structure and ground state.", "Its volume ends 7% smaller than in the measured structure from which it began. The calculation leaves out thermal and zero-point expansion."]}, "run_times": {"this_property": ["HSE06 single point with band energies (70 atoms, 18 k-points, bands at 7 k-points): 35 s on 32 vCPUs (AMD EPYC).", "r²SCAN single point, 2 runs (70 atoms): 18 s (80 k-points) and 22 s (3×3×3 k-mesh) on 16 vCPUs.", "r²SCAN single point with band energies, 2 runs (70 atoms, 3×3×3 k-mesh): 21 s (bands at 77 k-points) and 30 s (bands at 22 k-points) on 16 vCPUs.", "r²SCAN+SOC single point with band energies (70 atoms, 3×3×3 k-mesh, with a search for the band edges over many further k-points): 62 s on 16 vCPUs (Intel Xeon).", "Together these used 59 vCPU-minutes.", "Of these, the runs added for a study of the band edges with spin–orbit coupling (methods run: r²SCAN, r²SCAN+SOC) used 41 vCPU-minutes.", "A calculation may also rest on runs that weren't added for it."]}}